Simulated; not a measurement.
{"subject": "A step of wet etching: the Sn–O bond of Sn(OH)₃–OGa(OH)₂(H₂O), attacked in water by F⁻, with 3 further water molecules", "context": "The cluster is a free molecule that stands for one site of an oxide of In, Ga, Zn or Sn, such as IGZO or ITO, with no lattice to hold it. A metal starts with at most four neighbours here, fewer than it has in many solids, and so may react far more easily than its film. Its levels include its uptake of water, which is taken to be fast, so they aren't like for like with a nonmetal's. It can take up only the case's own few waters, which it shares with any second metal, so it may still have too few. The etchant is met in ammonium fluoride and buffered HF. Clusters and etchants are crossed systematically, so this needn't be a workable etch, and one step's rate isn't a film's etch rate.", "cluster_smiles": "[OH][Ga]([OH])(<-[OH2])[O:2][Sn:1]([OH])([OH])[OH]", "etchant_smiles": "[F-:3]", "numbered_atoms": "1 is the centre, 2 leaves it, and 3 or an atom like it attacks. Protons on N, O, S and halogens are free to move, so the names are of the starting forms.", "total_charge": -1, "method": {"search": "A learned potential (OrbMol-v2), with a correction for the solvent that we fitted to DFT, searched at random for the complexes, intermediates and saddles, with protons passing directly or by way of the other molecules. It kept only paths on which the named etchant breaks the named bond, though a water may bind the centre too, and which leave the cluster's other bonds whole. So an attack by another of the molecules, on another bond or on a capping group may be faster. It also left out structures with a further bridge to a metal, which can be much lower. Most of that search ran on a quicker network that we taught to copy the potential, which then refined the lowest. A second search tried more of the waters on each metal, and other ways of sharing them and their protons, at the minima and saddles of the likelier paths, and a third did so again at those that then seemed to decide the barrier. DFT converged those that seemed clearly lower, and ωB97M-V chose among them. B3LYP-D4 binds each of a metal's ligands about 10 kJ/mol more weakly than ωB97M-V. That, and its liking for H₃O⁺, were then allowed for in choosing those forms, the paths and the side wells. All structures are closed shells, so no path by way of radicals, or of the solid's own electrons and holes, was searched.", "structures_and_vibrations": "B3LYP-D4 in PySCF, in a C-PCM continuum of water with SMD's radii (but at least 2 Å for metals), then converged the lowest candidates, followed each saddle downhill to both its ends by relaxations in short steps, and gave the vibrations, by differences of its forces. Its basis is def2-SVP on H to F, and def2-TZVP on heavier atoms without the main groups' f functions, with diffuse functions on N, chalcogens and halogens. Every structure, vibration and energy here is from DFT or beyond. ", "energies": "Final energies are single points by PySCF, in the def2-TZVPD basis with density fitting, in SMD's continuum of water at 25 °C, with SMD18's radii for Br and I and at least 2 Å for each metal. Elements past Kr have def2's scalar-relativistic core potentials, and there is no other relativity, no spin–orbit coupling and no counterpoise correction. The second continuum is C-PCM, with 1.2 times the van der Waals radii (1.32 Å for H, and at least 2.4 Å for metals) and no surface tensions. The values in a vacuum are on the same structures. There most ions with two or more negative charges don't bind their last electrons, which only the basis holds in. CCSD(T) is a composite estimate of its basis limit in a vacuum, with ωB97M-V's solvation energy added: Hartree–Fock in quadruple zeta, MP2's correlation extrapolated from triple and quadruple zeta (both by PySCF), and Psi4's DLPNO-CCSD(T) less its local MP2 in triple zeta, with its normal cut-offs, but for a tight one on pairs and looser ones on triples. The bases are jun-cc-pV(n+d)Z for H, B to F and Al to Cl, cc-pwCVnZ for the d block, and aug-cc-pwCVnZ less its highest diffuse shell for the heavier p block, with core potentials from Cu on. The d block's outer cores and the heavier p block's d shells are correlated, and other cores are frozen. On 14 small reactions of ours, the local approximation was 0.014 eV (0.6% of their mean size) from canonical CCSD(T) on average, and at most 0.04 eV (3%), and bound every complex a little too weakly.", "charges_and_bond_orders": "Charges, Wiberg's bond orders (both in intrinsic atomic orbitals) and frontier levels are ωB97M-V's in SMD. Atoms are numbered by their lines in that point's own structure, and angles are in degrees.", "free_energies": "A free energy adds to each method's energy the zero-point and thermal terms of a rigid rotor and harmonic oscillator, with Grimme's free-rotor entropy for soft modes, at 1 mol/L. Each state is the lowest arrangement that was found for it, with no symmetry number or entropy of conformers, so values are for one bond. Changes of conformer and of hydrogen bonds, the moves of protons away from an intermediate's centre or within the reactants' and products' complexes, and a metal's uptake of water are all taken to be fast.", "barriers_and_rates": "The barrier is the largest rise in free energy along the path, from the separate reactants, their complex, or any intermediate that is reached before that rise's top. B3LYP-D4, with estimated thermal terms, judges which minima off the path are so reached. But where such a minimum seemed deep enough to raise the barrier, and its way in lay within about 30 kJ/mol of that top, ωB97M-V at 25 °C settles it for all methods. Every method's barrier is along the path that is lowest by ωB97M-V, which needn't be its own lowest. Rates are Eyring's, with no tunnelling or recrossing. The continuum is that of pure water at 25 °C at every temperature, which is a rough stand-in for a hot or concentrated bath, and its own entropy is counted in the energy. Bringing molecules together costs a gas's entropy here, so a barrier from the separate reactants probably grows too fast with temperature, by roughly 15 kJ/mol in 100 K, and these rates give no reliable activation energy."}, "known_errors": "These calculations missed their check against measurements, in every method. On 31 measured rates of molecules in water, ωB97M-V's barriers are 13 kJ/mol (17%) off on average, which is over a hundredfold in rate. It orders 49 of 53 clearly different pairs of molecules' rates rightly, but its differences are about as far off as the measured ones are large. Against 19 etch rates of Si, Ge and their compounds, each taken as one site's barrier, it's 27 kJ/mol (30%) off, and orders only 16 of 21 clear pairs rightly, so it doesn't predict selectivities. Its 22 activation energies are 30 kJ/mol (51%) too low on average. No molecule tested an oxidation, fluoride's attack on Si, or any bond of Si or Ge but Si–O, and nothing tested HfO₂, ZrO₂, a low-k film or any III–V compound but AlN. For metals, ωB97M-V's barriers are 15 kJ/mol (29%) too low on average for eight exchanges on dissolved Al and Ga. Against nine etch rates of metals' oxides they are 44 (54%) too low, and order only 8 of 14 clear pairs rightly. In our own tests, three new searches in place of the one, with an earlier and less thorough way of following them up, moved 102 barriers by 4 kJ/mol (6%) on average, 13 of them by over 10, and by at most 26. Converging and vibrating the structures again in a triple-zeta basis on every atom moved 21 smaller cases' barriers by 1.2 kJ/mol (1.4%) on average, and by at most 4. The forces leave out the grid's response. Adding it, on a finer grid, moved 34 structures' free energies by 0.3 kJ/mol on average (0.4% of a typical barrier), and by at most 3.", "separate_reactants": {"about": "The zero of every level is the cluster alone at 1 mol/L, and the etchant together with its waters at 1 mol/L, each in the continuum. Its metal has taken up no more water there, so the other levels include any that it then binds.", "cluster": {"centre": "Sn6", "centre's_charge": 2.03, "centre's_neighbours": [{"atoms": "Sn6–O5", "group": "O(Ga), which leaves", "length_ang": 1.947, "bond_order": 0.76, "charge": -1.02, "hydrogen_bonds_accepted": 0}, {"atoms": "Sn6–O7", "group": "OH", "length_ang": 1.979, "bond_order": 0.71, "charge": -0.91, "hydrogen_bonds_accepted": 0, "angle_from_the_leaving_atom": 117}, {"atoms": "Sn6–O8", "group": "OH", "length_ang": 1.977, "bond_order": 0.72, "charge": -0.91, "hydrogen_bonds_accepted": 0, "angle_from_the_leaving_atom": 114}, {"atoms": "Sn6–O9", "group": "OH", "length_ang": 2.014, "bond_order": 0.6, "charge": -0.88, "hydrogen_bonds_accepted": 1, "angle_from_the_leaving_atom": 103}], "highest_filled_eV": -10.922, "lowest_empty_eV": -0.224}, "etchant_with_its_waters": {"molecules": "F⁻ + 3 H₂O", "highest_filled_eV": -11.043, "imaginary_modes_counted_as_real_per_cm": ["44i"]}}, "mechanism": "binding first: the metal takes a new group, beside its waters or in place of one, and the bond breaks afterwards", "lowest_path_found": [{"point": "the reactants' complex", "molecules": "GaSnH₁₁O₉ + F⁻ + H₂O", "free_energy_at_25_C_kJ_per_mol": {"ωB97M-V": -63.3, "PBE0-D3(BJ)": -56.2, "r²SCAN-D4": -77.1, "LC-ωPBE-D3(BJ)": -57.3, "ωB97M-V in C-PCM": -85.0}, "energy_without_thermal_terms_by_ωB97M-V_kJ_per_mol": -149.2, "centre": "Sn6", "centre's_charge": 1.95, "centre's_neighbours": [{"atoms": "Sn6–O5", "group": "OH(Ga), which leaves", "length_ang": 2.161, "bond_order": 0.37, "charge": -0.84, "hydrogen_bonds_accepted": 0}, {"atoms": "Sn6–O7", "group": "OH₂", "length_ang": 2.185, "bond_order": 0.37, "charge": -0.76, "hydrogen_bonds_accepted": 0, "angle_from_the_leaving_atom": 83}, {"atoms": "Sn6–O8", "group": "OH", "length_ang": 2.024, "bond_order": 0.61, "charge": -0.97, "hydrogen_bonds_accepted": 0, "angle_from_the_leaving_atom": 92}, {"atoms": "Sn6–O9", "group": "OH", "length_ang": 2.029, "bond_order": 0.59, "charge": -0.97, "hydrogen_bonds_accepted": 0, "angle_from_the_leaving_atom": 89}, {"atoms": "Sn6–O12", "group": "OH₂", "length_ang": 2.196, "bond_order": 0.35, "charge": -0.75, "hydrogen_bonds_accepted": 0, "angle_from_the_leaving_atom": 81}, {"atoms": "Sn6–O13", "group": "OH", "length_ang": 2.025, "bond_order": 0.61, "charge": -0.98, "hydrogen_bonds_accepted": 0, "angle_from_the_leaving_atom": 166}]}, {"point": "saddle 1", "what": "Between the two ends of its descents, Sn6–F10 forms and H15 moves from F10 to O3.", "unstable_mode_per_cm": "69i", "that_mode_mostly_changes": ["Sn6–F10"], "free_energy_at_25_C_kJ_per_mol": {"ωB97M-V": -31.2, "PBE0-D3(BJ)": -23.5, "r²SCAN-D4": -42.5, "LC-ωPBE-D3(BJ)": -20.8, "ωB97M-V in C-PCM": -54.9}, "energy_without_thermal_terms_by_ωB97M-V_kJ_per_mol": -111.4, "centre": "Sn6", "centre's_charge": 1.95, "centre's_neighbours": [{"atoms": "Sn6–O5", "group": "OH(Ga), which leaves", "length_ang": 2.153, "bond_order": 0.39, "charge": -0.85, "hydrogen_bonds_accepted": 0}, {"atoms": "Sn6–O7", "group": "OH", "length_ang": 2.014, "bond_order": 0.62, "charge": -0.96, "hydrogen_bonds_accepted": 0, "angle_from_the_leaving_atom": 92}, {"atoms": "Sn6–O8", "group": "OH", "length_ang": 2.008, "bond_order": 0.65, "charge": -0.96, "hydrogen_bonds_accepted": 0, "angle_from_the_leaving_atom": 87}, {"atoms": "Sn6–O9", "group": "OH", "length_ang": 2.032, "bond_order": 0.6, "charge": -0.97, "hydrogen_bonds_accepted": 0, "angle_from_the_leaving_atom": 171}, {"atoms": "Sn6–F10", "group": "FH", "length_ang": 2.978, "bond_order": 0.06, "charge": -0.6, "hydrogen_bonds_accepted": 0, "angle_from_the_leaving_atom": 87}, {"atoms": "Sn6–O11", "group": "OH", "length_ang": 2.031, "bond_order": 0.58, "charge": -0.9, "hydrogen_bonds_accepted": 1, "angle_from_the_leaving_atom": 85}], "other_changing_bonds": [{"atoms": "O3–H15", "length_ang": 1.326, "bond_order": 0.32}, {"atoms": "F10–H15", "length_ang": 1.059, "bond_order": 0.49}]}, {"point": "intermediate 1", "what": "an intermediate with the bond whole, and a new group other than water on the metal", "molecules": "GaSnH₉O₈F⁻ + 2 H₂O", "free_energy_at_25_C_kJ_per_mol": {"ωB97M-V": -83.4, "PBE0-D3(BJ)": -73.8, "r²SCAN-D4": -95.7, "LC-ωPBE-D3(BJ)": -74.5, "ωB97M-V in C-PCM": -109.7}, "energy_without_thermal_terms_by_ωB97M-V_kJ_per_mol": -171.1, "centre": "Sn6", "centre's_charge": 1.99, "centre's_neighbours": [{"atoms": "Sn6–O5", "group": "OH(Ga), which leaves", "length_ang": 2.15, "bond_order": 0.37, "charge": -0.85, "hydrogen_bonds_accepted": 0}, {"atoms": "Sn6–O7", "group": "OH", "length_ang": 2.041, "bond_order": 0.56, "charge": -0.91, "hydrogen_bonds_accepted": 1, "angle_from_the_leaving_atom": 91}, {"atoms": "Sn6–O8", "group": "OH", "length_ang": 2.05, "bond_order": 0.56, "charge": -0.92, "hydrogen_bonds_accepted": 1, "angle_from_the_leaving_atom": 86}, {"atoms": "Sn6–O9", "group": "OH", "length_ang": 2.034, "bond_order": 0.59, "charge": -0.97, "hydrogen_bonds_accepted": 0, "angle_from_the_leaving_atom": 92}, {"atoms": "Sn6–F10", "group": "F", "length_ang": 2.03, "bond_order": 0.45, "charge": -0.69, "hydrogen_bonds_accepted": 0, "angle_from_the_leaving_atom": 171}, {"atoms": "Sn6–O11", "group": "OH₂", "length_ang": 2.199, "bond_order": 0.35, "charge": -0.74, "hydrogen_bonds_accepted": 0, "angle_from_the_leaving_atom": 84}]}, {"point": "saddle 2", "what": "Between the two ends of its descents, Sn6–O5 breaks.", "unstable_mode_per_cm": "89i", "that_mode_mostly_changes": ["O5–Sn6"], "free_energy_at_25_C_kJ_per_mol": {"ωB97M-V": -36.2, "PBE0-D3(BJ)": -30.6, "r²SCAN-D4": -49.0, "LC-ωPBE-D3(BJ)": -27.3, "ωB97M-V in C-PCM": -62.0}, "energy_without_thermal_terms_by_ωB97M-V_kJ_per_mol": -125.2, "centre": "Sn6", "centre's_charge": 1.98, "centre's_neighbours": [{"atoms": "Sn6–O5", "group": "OH(Ga), which leaves", "length_ang": 3.074, "bond_order": 0.06, "charge": -0.93, "hydrogen_bonds_accepted": 0}, {"atoms": "Sn6–O7", "group": "OH", "length_ang": 2.011, "bond_order": 0.63, "charge": -0.96, "hydrogen_bonds_accepted": 0, "angle_from_the_leaving_atom": 173}, {"atoms": "Sn6–O8", "group": "OH", "length_ang": 2.018, "bond_order": 0.62, "charge": -0.94, "hydrogen_bonds_accepted": 1, "angle_from_the_leaving_atom": 63}, {"atoms": "Sn6–O9", "group": "OH", "length_ang": 2.027, "bond_order": 0.59, "charge": -0.9, "hydrogen_bonds_accepted": 1, "angle_from_the_leaving_atom": 80}, {"atoms": "Sn6–F10", "group": "F", "length_ang": 2.039, "bond_order": 0.44, "charge": -0.69, "hydrogen_bonds_accepted": 0, "angle_from_the_leaving_atom": 85}, {"atoms": "Sn6–O11", "group": "OH", "length_ang": 2.06, "bond_order": 0.53, "charge": -0.9, "hydrogen_bonds_accepted": 1, "angle_from_the_leaving_atom": 86}]}, {"point": "the products' complex", "molecules": "SnH₇O₅F + GaH₄O₄⁻ + H₂O", "free_energy_at_25_C_kJ_per_mol": {"ωB97M-V": -69.6, "PBE0-D3(BJ)": -59.6, "r²SCAN-D4": -81.9, "LC-ωPBE-D3(BJ)": -59.9, "ωB97M-V in C-PCM": -90.3}, "energy_without_thermal_terms_by_ωB97M-V_kJ_per_mol": -158.4, "centre": "Sn6", "centre's_charge": 1.97, "centre's_neighbours": [{"atoms": "Sn6–O5", "group": "OH(Ga), which leaves", "length_ang": 4.034, "bond_order": 0, "charge": -0.88, "hydrogen_bonds_accepted": 1}, {"atoms": "Sn6–O7", "group": "OH₂", "length_ang": 2.249, "bond_order": 0.32, "charge": -0.74, "hydrogen_bonds_accepted": 0}, {"atoms": "Sn6–O8", "group": "OH", "length_ang": 2.032, "bond_order": 0.59, "charge": -0.97, "hydrogen_bonds_accepted": 0}, {"atoms": "Sn6–O9", "group": "OH", "length_ang": 2.015, "bond_order": 0.63, "charge": -0.97, "hydrogen_bonds_accepted": 0}, {"atoms": "Sn6–F10", "group": "F", "length_ang": 2.03, "bond_order": 0.44, "charge": -0.7, "hydrogen_bonds_accepted": 0}, {"atoms": "Sn6–O12", "group": "OH", "length_ang": 2.032, "bond_order": 0.59, "charge": -0.98, "hydrogen_bonds_accepted": 0}, {"atoms": "Sn6–O13", "group": "OH₂", "length_ang": 2.208, "bond_order": 0.33, "charge": -0.75, "hydrogen_bonds_accepted": 0}]}], "barrier": {"at_25_C_kJ_per_mol": {"ωB97M-V": 47.2, "PBE0-D3(BJ)": 43.2, "r²SCAN-D4": 46.7, "LC-ωPBE-D3(BJ)": 47.3, "ωB97M-V in C-PCM": 47.7}, "range_over_the_methods_kJ_per_mol": 4.5, "that_range_as_percent_of_ωB97M-V's_barrier": 10, "by_ωB97M-V_it_runs": "from intermediate 1 to saddle 2", "its_parts_by_ωB97M-V_kJ_per_mol": {"energy_in_a_vacuum": 73.4, "the_continuum": -27.5, "zero_point_energy": -0.1, "thermal_enthalpy": -2.2, "minus_T_times_entropy": 3.7}, "the_same_rise_by_the_structures'_B3LYP-D4_kJ_per_mol": 45.5}, "rates": [{"celsius": 25, "barrier_by_ωB97M-V_kJ_per_mol": 47.2, "log10_of_the_rate_per_second_with_1_mol_per_L_of_etchant": {"ωB97M-V": 4.5, "PBE0-D3(BJ)": 5.2, "r²SCAN-D4": 4.6, "LC-ωPBE-D3(BJ)": 4.5, "ωB97M-V in C-PCM": 4.4}}, {"celsius": 80, "barrier_by_ωB97M-V_kJ_per_mol": 48.1, "log10_of_the_rate_per_second_with_1_mol_per_L_of_etchant": {"ωB97M-V": 5.8, "PBE0-D3(BJ)": 6.3, "r²SCAN-D4": 5.8, "LC-ωPBE-D3(BJ)": 5.7, "ωB97M-V in C-PCM": 5.7}}], "other_minima": [{"point": "intermediate 2", "what": "an intermediate with the bond whole, and a new group other than water on the metal", "molecules": "GaSnH₉O₈F⁻ + 2 H₂O", "free_energy_at_25_C_kJ_per_mol": {"ωB97M-V": -57.9, "PBE0-D3(BJ)": -46.4, "r²SCAN-D4": -71.4, "LC-ωPBE-D3(BJ)": -46.0, "ωB97M-V in C-PCM": -79.6}, "energy_without_thermal_terms_by_ωB97M-V_kJ_per_mol": -153.9, "centre": "Sn6", "centre's_charge": 1.97, "centre's_neighbours": [{"atoms": "Sn6–O5", "group": "O(Ga), which leaves", "length_ang": 1.991, "bond_order": 0.67, "charge": -1.05, "hydrogen_bonds_accepted": 0}, {"atoms": "Sn6–O7", "group": "OH", "length_ang": 2.041, "bond_order": 0.56, "charge": -0.92, "hydrogen_bonds_accepted": 1, "angle_from_the_leaving_atom": 166}, {"atoms": "Sn6–O8", "group": "OH", "length_ang": 2.034, "bond_order": 0.59, "charge": -0.97, "hydrogen_bonds_accepted": 0, "angle_from_the_leaving_atom": 98}, {"atoms": "Sn6–O9", "group": "OH₂", "length_ang": 2.248, "bond_order": 0.31, "charge": -0.74, "hydrogen_bonds_accepted": 0, "angle_from_the_leaving_atom": 89}, {"atoms": "Sn6–F10", "group": "F", "length_ang": 2.027, "bond_order": 0.45, "charge": -0.7, "hydrogen_bonds_accepted": 0, "angle_from_the_leaving_atom": 95}, {"atoms": "Sn6–O11", "group": "OH₂", "length_ang": 2.263, "bond_order": 0.3, "charge": -0.74, "hydrogen_bonds_accepted": 0, "angle_from_the_leaving_atom": 85}]}], "ways_into_side_wells": [{"from": "intermediate 1", "to": "intermediate 2", "point": "saddle 3", "what": "Between the two ends of its descents, H21 moves from O7 to O8 and H24 moves from O5 to O7.", "unstable_mode_per_cm": "750i", "that_mode_mostly_changes": ["O8–H21", "O7–H21"], "free_energy_at_25_C_kJ_per_mol": {"ωB97M-V": -41.3, "PBE0-D3(BJ)": -39.0, "r²SCAN-D4": -67.3, "LC-ωPBE-D3(BJ)": -36.7, "ωB97M-V in C-PCM": -68.4}, "energy_without_thermal_terms_by_ωB97M-V_kJ_per_mol": -121.1, "centre": "Sn6", "centre's_charge": 1.97, "centre's_neighbours": [{"atoms": "Sn6–O5", "group": "O(Ga), which leaves", "length_ang": 2.038, "bond_order": 0.56, "charge": -1.02, "hydrogen_bonds_accepted": 1}, {"atoms": "Sn6–O8", "group": "OH", "length_ang": 2.134, "bond_order": 0.43, "charge": -0.83, "hydrogen_bonds_accepted": 1, "angle_from_the_leaving_atom": 91}, {"atoms": "Sn6–O9", "group": "OH", "length_ang": 2.032, "bond_order": 0.59, "charge": -0.97, "hydrogen_bonds_accepted": 0, "angle_from_the_leaving_atom": 90}, {"atoms": "Sn6–F10", "group": "F", "length_ang": 2.039, "bond_order": 0.44, "charge": -0.69, "hydrogen_bonds_accepted": 0, "angle_from_the_leaving_atom": 177}, {"atoms": "Sn6–O12", "group": "OH₂", "length_ang": 2.245, "bond_order": 0.31, "charge": -0.74, "hydrogen_bonds_accepted": 0, "angle_from_the_leaving_atom": 90}, {"atoms": "Sn6–O13", "group": "OH", "length_ang": 2.051, "bond_order": 0.54, "charge": -0.93, "hydrogen_bonds_accepted": 1, "angle_from_the_leaving_atom": 93}], "other_changing_bonds": [{"atoms": "O5–H24", "length_ang": 1.52, "bond_order": 0.2}, {"atoms": "O7–H21", "length_ang": 1.168, "bond_order": 0.47}, {"atoms": "O7–H24", "length_ang": 1.041, "bond_order": 0.64}, {"atoms": "O8–H21", "length_ang": 1.268, "bond_order": 0.38}]}], "net_reaction": {"about": "That bond's reaction with the neutral reagent, between separate molecules in the continuum with no explicit water, each at 1 mol/L but for water, which is pure. Against eight measured equilibria, ωB97M-V's net reactions are 28 kJ/mol (109%) too favourable for the four in which HF replaces a borate's OH, and 6 (47%) off on average for the rest. Against the NBS tables (Wagman et al., J. Phys. Chem. Ref. Data 11, Suppl. 2, 1982), ωB97M-V in SMD hydrates a lone HF 14 kJ/mol (43%) too weakly, and a water 4 kJ/mol (16%) too strongly, which by itself makes the side with HF too high.", "smiles": "F + [OH][Ga]([OH])(<-[OH2])[O][Sn]([OH])([OH])[OH] >> [OH][Ga]([OH])([OH])<-[OH2] + [OH][Sn]([OH])([OH])[F]", "free_energy_at_25_C_kJ_per_mol": {"ωB97M-V": -26.7, "PBE0-D3(BJ)": -22.5, "r²SCAN-D4": -25.0, "LC-ωPBE-D3(BJ)": -26.4, "CCSD(T)": -21.6, "ωB97M-V in C-PCM": -17.7}, "energy_without_thermal_terms_by_ωB97M-V_kJ_per_mol": -3.4}, "other_saddles_or_held_points": {"about": "These are the structures' own B3LYP-D4 energies, with no thermal terms, above the reactants' complex. None is on the paths above.", "list": [{"between": ["the products' complex", "an intermediate with the bond whole, and a new group other than water on the metal"], "is_a_saddle": true, "energy_kJ_per_mol": 35.3, "changing_bonds_ang": ["O–Sn 3.13"]}, {"between": ["the reactants' complex", "intermediate 2"], "is_a_saddle": true, "energy_kJ_per_mol": 37.2, "changing_bonds_ang": ["Sn–F 2.89"]}, {"between": ["intermediate 1", "an intermediate with the bond whole, and a new group other than water on the metal"], "is_a_saddle": true, "energy_kJ_per_mol": 37.2, "changing_bonds_ang": ["O–Sn 2.56", "O–H 1.15", "O–H 1.28", "O–H 1.67"]}]}, "starts_in_the_search": 10791, "series": ["Sn(OH)₃ bound to a metal through O, in which what changes is the group that leaves", "Sn(OH)₃–OGa(OH)₂(H₂O) with each etchant"], "structures_ang": {"the separate cluster": ["O -2.381 1.336 1.273", "Ga -0.571 1.055 1.256", "O 0.352 1.972 2.545", "O -0.323 -0.885 1.705", "O 0.093 1.187 -0.459", "Sn 0.499 -0.240 -1.719", "O -0.702 -0.440 -3.279", "O 2.225 -0.021 -2.659", "O 0.503 -1.881 -0.553", "H -2.714 1.474 2.173", "H 1.310 1.914 2.405", "H 0.316 -1.042 2.421", "H -0.012 -1.418 0.903", "H -1.635 -0.501 -3.011", "H 2.954 0.146 -2.037", "H 0.086 -2.656 -0.966"], "the reactants' complex": ["O 2.074 -1.491 -0.879", "Ga 0.785 -2.297 0.192", "O 0.685 -4.120 0.315", "O 0.779 -1.466 1.856", "O -0.739 -1.557 -0.718", "Sn -1.344 0.515 -0.824", "O -0.916 0.483 1.318", "O -1.658 0.393 -2.820", "O -3.263 -0.060 -0.497", "F -0.243 2.804 1.833", "O 1.859 2.617 0.381", "O 0.805 0.783 -1.187", "O -1.513 2.527 -0.665", "H 2.936 -1.420 -0.442", "H 0.827 -4.549 -0.542", "H -3.452 -0.099 0.453", "H 0.464 -2.048 2.564", "H -0.603 1.412 1.633", "H -0.866 0.665 -3.307", "H 1.092 2.741 1.017", "H -0.257 -0.217 1.618", "H 2.585 2.259 0.914", "H 1.234 1.476 -0.591", "H -1.525 -2.127 -0.690", "H -1.124 2.824 0.184", "H 1.376 -0.048 -1.115"], "saddle 1": ["O -0.588 -0.380 -3.174", "Ga 0.039 0.642 -1.778", "O -1.412 1.427 -0.876", "O 1.427 1.834 -1.971", "O 0.790 -0.562 -0.488", "Sn 1.305 0.007 1.524", "O 2.570 -1.547 1.727", "O 2.324 1.540 0.721", "O 1.513 0.717 3.417", "F -0.635 2.246 1.223", "O -0.520 -0.748 1.998", "O -1.045 -2.541 -1.357", "O -2.545 -0.835 0.250", "H 0.095 -0.539 -3.843", "H -0.997 1.915 0.284", "H 1.128 2.722 -2.218", "H 0.303 -1.415 -0.552", "H 2.682 -2.013 0.884", "H 2.094 1.703 -0.222", "H 2.181 1.420 3.445", "H -0.765 -0.489 2.901", "H -3.392 -0.971 0.699", "H -1.716 -2.069 -0.815", "H -0.963 -1.978 -2.157", "H -1.851 -0.796 0.966", "H -2.022 0.707 -0.590"], "intermediate 1": ["O 2.518 -2.161 1.446", "Ga 1.618 -0.593 1.107", "O 1.534 0.497 2.600", "O 2.190 0.514 -0.270", "O -0.163 -1.034 0.517", "Sn -1.597 0.060 -0.652", "O -0.604 -0.412 -2.371", "O -2.353 0.724 1.135", "O -2.808 -1.564 -0.836", "F -2.812 1.358 -1.633", "O -0.107 1.675 -0.557", "O -0.378 2.379 2.028", "O 1.996 -1.028 -2.561", "H 2.511 -2.744 0.672", "H 1.372 0.001 3.416", "H 2.294 -0.009 -1.098", "H -0.570 -1.771 0.999", "H 1.022 -0.814 -2.530", "H -3.180 1.206 0.981", "H -3.478 -1.568 -0.134", "H 0.842 1.296 -0.555", "H -0.175 2.119 0.337", "H 0.316 1.736 2.326", "H -1.181 1.817 1.901", "H 2.317 -0.632 -3.384", "H -1.123 -1.050 -2.885"], "saddle 2": ["O 2.545 -2.203 1.661", "Ga 1.221 -0.948 1.439", "O 0.799 0.156 2.870", "O 1.879 0.295 0.075", "O -0.281 -1.760 0.761", "Sn -1.691 0.128 -1.213", "O -2.771 1.419 -2.313", "O -2.464 0.030 0.648", "O -0.327 -0.733 -2.440", "F -2.874 -1.479 -1.628", "O -0.239 1.503 -0.716", "O 2.305 -1.048 -2.138", "O -0.958 1.988 1.998", "H 3.386 -1.799 1.921", "H 1.590 0.531 3.284", "H 2.195 -0.200 -0.742", "H -1.094 -1.320 1.075", "H -3.557 0.986 -2.683", "H -2.069 0.741 1.201", "H -0.720 -1.526 -2.840", "H 1.073 0.838 -0.265", "H -0.493 1.956 0.112", "H 2.758 -0.567 -2.847", "H 1.330 -0.947 -2.328", "H -0.288 1.375 2.408", "H -1.254 2.584 2.701"], "the products' complex": ["O 0.915 3.969 1.308", "Ga 0.268 2.311 0.803", "O -1.588 2.392 0.652", "O 0.923 1.737 -0.860", "O 0.662 0.931 2.012", "Sn 0.715 -2.021 -0.738", "O -0.381 -0.334 -1.743", "O -1.009 -3.075 -0.957", "O 2.250 -0.744 -0.466", "F 1.341 -2.563 -2.591", "O -2.450 -0.015 -0.019", "O 1.744 -3.444 0.284", "O -0.301 -1.273 1.073", "H 1.867 3.939 1.484", "H -2.002 2.772 1.441", "H 1.957 0.183 -0.590", "H 1.170 2.462 -1.453", "H 0.084 0.536 -1.514", "H -1.006 -3.523 -1.816", "H -2.246 0.926 0.264", "H -1.274 -0.247 -1.323", "H -3.412 -0.108 -0.050", "H 1.230 -4.265 0.324", "H 1.615 0.856 2.174", "H -1.211 -0.965 0.830", "H 0.140 -0.438 1.470"], "intermediate 2": ["O -2.610 0.047 1.107", "Ga -1.282 1.357 1.381", "O -1.710 2.695 2.578", "O 0.252 0.464 2.051", "O -0.885 1.893 -0.337", "Sn -0.054 0.684 -1.682", "O 0.867 -0.847 -2.668", "O 0.952 2.083 -2.762", "O -1.045 -1.067 -0.681", "F -1.675 0.647 -2.899", "O 1.645 0.511 -0.197", "O 0.470 -2.130 1.302", "O 2.420 -2.056 -0.755", "H -2.783 -0.489 1.895", "H -2.507 3.174 2.307", "H 0.600 0.839 2.873", "H -1.771 -0.747 -0.055", "H 1.453 -0.491 -3.354", "H 0.703 2.974 -2.473", "H -0.443 -1.578 -0.076", "H 2.110 -0.359 -0.295", "H 1.264 0.523 0.732", "H -0.012 -2.754 1.864", "H 0.398 -1.241 1.742", "H 1.780 -2.330 -0.067", "H 1.862 -1.802 -1.531"], "saddle 3": ["O 0.353 -2.199 -0.813", "Ga -0.305 -1.624 0.841", "O -1.741 -2.723 1.227", "O 1.049 -1.640 2.163", "O -0.736 0.180 0.735", "Sn 0.710 1.545 0.289", "O -2.217 0.634 -1.260", "O -0.430 2.251 -1.371", "O -0.126 2.859 1.595", "F 2.176 2.924 -0.038", "O -1.503 -1.536 -2.629", "O 1.995 0.723 1.936", "O 1.725 0.244 -0.931", "H 0.994 -1.492 -1.046", "H -2.103 -2.541 2.107", "H 0.359 3.699 1.561", "H 1.671 -2.375 2.057", "H -2.030 -0.147 -1.862", "H 0.081 2.224 -2.196", "H -0.822 -1.856 -1.965", "H -1.408 1.450 -1.470", "H -2.185 -2.223 -2.648", "H 1.702 -0.250 2.110", "H -1.775 0.348 -0.361", "H 2.683 0.323 -0.805", "H 1.882 1.203 2.774"]}, "run_times": ["search by a learned potential (OrbMol-v2) plus a model of solvation (26 atoms): 635 s on 32 vCPUs (AMD EPYC).", "convergence of saddles, with the descents to their ends, by B3LYP-D4 in C-PCM water, in PySCF, 9 runs (26 atoms): 525 to 1,206 s each on 16 vCPUs (AMD EPYC, Intel Xeon).", "relaxation of the lowest candidates by B3LYP-D4 in C-PCM water, in PySCF, 4 runs (26 atoms): 382 to 622 s each on 16 vCPUs (AMD EPYC, Intel Xeon).", "search by a learned potential (OrbMol-v2) plus a model of solvation, 5 runs (10 to 26 atoms): 97 to 1,901 s each on 16 vCPUs (AMD EPYC, Intel Xeon).", "vibrations by B3LYP-D4 in C-PCM water, in PySCF, 7 runs (26 atoms): 458 to 857 s each on 32 vCPUs (AMD EPYC, Intel Xeon).", "def2-TZVPD single points in PySCF, in four functionals in SMD water, and in ωB97M-V also in C-PCM and a vacuum, 11 runs (26 atoms): 541 to 928 s each on 8 vCPUs (AMD EPYC, Intel Xeon).", "relaxation of the lowest candidates by B3LYP-D4 in C-PCM water, in PySCF (16 atoms): 330 s on 8 vCPUs (AMD EPYC).", "vibrations by B3LYP-D4 in C-PCM water, in PySCF (16 atoms): 358 s on 16 vCPUs (Intel Xeon).", "relaxation of the lowest candidates by B3LYP-D4 in C-PCM water, in PySCF, 4 runs (2 to 10 atoms): 12 to 149 s each on 4 vCPUs (AMD EPYC, Intel Xeon).", "vibrations by B3LYP-D4 in C-PCM water, in PySCF, 4 runs (2 to 10 atoms): 7 to 166 s each on 4 vCPUs (AMD EPYC, Intel Xeon).", "search by a learned potential (OrbMol-v2) plus a model of solvation, 3 runs (2 to 10 atoms): 11 to 220 s each on 4 vCPUs (AMD EPYC).", "def2-TZVPD single points in PySCF, in four functionals in SMD water, and in ωB97M-V also in C-PCM and a vacuum, 5 runs (2 to 16 atoms): 11 to 539 s each on 4 vCPUs (AMD EPYC, Intel Xeon)."]}